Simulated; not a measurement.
{"formula": "Cu2HfSeS2", "space_group": "C2/m", "property": "relaxed structure and formation energy", "method": {"name": "r²SCAN", "program": "dft", "known_error": "On compounds other than oxides and halides in our tests, it missed measured formation enthalpies by 0.06 eV per atom and volumes by 1.6% on average. Its competing phases and elements may have used any of our builds. Put on one zero, their energies agreed within 0.13 meV per atom in nine of ten, but about one magnetic run in fifty ended in another state."}, "notes": ["A learned potential took the relaxation's first steps, and DFT finished it. No distortion of lower symmetry was looked for, except any that an order of spins or orbitals brings, so the crystal may be unstable against one.", "The values with spin–orbit coupling rest on a further run, with no atom moved. All the others leave it out.", "The hull is built from a list of measured and predicted phases of these elements, in the same method. Most of those were relaxed by a learned potential and then loosely by DFT, which in a few left the potential's cell as it was.", "In our tests the cohesive energies of 22 transition metals missed by 0.4 eV per atom on average, and a compound carries its elements' errors in proportion.", "A label such as Cu1 counts that element's sites, in the structure's order.", "Our list of phases has no other structure of this formula, so none was compared.", "r²SCAN puts Cu's and Ag's filled d levels too high, so such a compound's gap is typically 0.6 to 1.1 eV too narrow, and can close."], "structure": {"cell": {"a": 18.673, "b": 3.763, "c": 6.684, "beta": 97.37}, "sites": [["Cu", "4i", 0.0465, 0, 0.1638], ["Cu", "4i", 0.297, 0, 0.5253], ["Hf", "4i", 0.3467, 0, 0.9536], ["Se", "4i", 0.0851, 0, 0.8224], ["S", "4i", 0.2439, 0, 0.211], ["S", "4i", 0.4124, 0, 0.663]], "relaxed_in": "r²SCAN", "before_relaxation": {"source": "a calculated one from the Open Quantum Materials Database", "space_group": "C2/m", "cell": {"a": 18.561, "b": 3.755, "c": 6.707, "beta": 95.87}, "sites": [["Cu", "4i", 0.045, 0, 0.1712], ["Cu", "4i", 0.2988, 0, 0.5217], ["Hf", "4i", 0.3464, 0, 0.9423], ["Se", "4i", 0.0881, 0, 0.83], ["S", "4i", 0.2442, 0, 0.2114], ["S", "4i", 0.4155, 0, 0.6513]]}}, "values": {"formation_energy_eV_per_atom": -0.957, "energy_above_hull_meV_per_atom": 24, "cohesive_energy_eV_per_atom": 4.72, "band_gap_eV": 0.77, "gap_is_direct": true, "least_direct_gap_eV": 0.77, "density_g_per_cm3": 6.4, "volume_Å3_per_atom": 19.41, "magnetic_order": "none", "formation_energy_with_spin_orbit_eV_per_atom": -0.955, "band_gap_with_spin_orbit_eV": 0.77, "least_direct_gap_with_spin_orbit_eV": 0.77, "dimensions_of_bonding": 3, "is_polar": false, "nearest_neighbours_Å": {"Cu–S": 2.2, "Hf–S": 2.43, "Cu–Se": 2.47}, "neighbours": {"Cu1": "2 S at 2.29 Å, 2 Se at 2.47 and 2.48 Å, 1 Cu at 2.61 Å and 2 Hf at 2.92 Å [CuS₂Se₂ tetrahedron, angles 105 to 116°]", "Cu2": "4 S (1 at 2.20, 1 at 2.23 and 2 at 2.75 Å, the nearest two 133° apart), 2 Cu at 2.56 Å and 1 Hf at 2.89 Å [CuS₄, with angles of 86, 94, 119 and 133°]", "Hf": "4 S (1 at 2.43, 2 at 2.67 and 1 at 2.74 Å), 2 Se at 2.63 Å, 3 Cu (1 at 2.89 and 2 at 2.92 Å) and 2 Hf at 3.76 Å [HfS₄Se₂ octahedron, uneven bonds, angles 78 to 101°]", "Se": "2 Cu at 2.47 and 2.48 Å and 2 Hf at 2.63 Å", "S1": "3 Cu (1 at 2.20 and 2 at 2.75 Å) and 3 Hf (2 at 2.67 and 1 at 2.74 Å)", "S2": "3 Cu (1 at 2.23 and 2 at 2.29 Å) and 1 Hf at 2.43 Å"}, "lowest_mixture_of_other_formulas": [{"formula": "HfS2", "space_group": "P-3m1", "share_of_atoms": 0.5, "formation_energy_eV_per_atom": -1.804, "structure_is_from": "the Materials Project"}, {"formula": "Cu3Se2", "space_group": "P-42_1m", "share_of_atoms": 0.417, "formation_energy_eV_per_atom": -0.191, "structure_is_from": "the Materials Project"}, {"formula": "Cu", "share_of_atoms": 0.083}], "energy_above_that_mixture_meV_per_atom": 24}, "notes_on_the_results": {"notes": ["Through its 2 Se and 2 S, Cu1 shares edges with 1 Cu and 2 Hf, and corners with 4 Cu (Cu–S–Cu 111 to 117°) and 2 Hf. Through its 4 S, Cu2 shares a face with 1 Hf, edges with 2 Cu, and corners with 4 Cu (Cu–S–Cu 86 to 117°) and 7 Hf. Through its 2 Se and 4 S, Hf shares a face with 1 Cu, edges with 2 Cu and 4 Hf, and corners with 9 Cu.", "The formation energy is relative to fcc Cu, hcp Hf, trigonal Se and orthorhombic S₈.", "No moments survive from a start with parallel spins.", "The band gap is direct, at the zone-boundary point k = (0, 0, 0.5). Here k is in the reciprocal axes of the conventional cell."]}, "run_times": {"relaxation_and_ground_state": ["The learned potential PET-MAD, first guess at the structure, which DFT may not use (12 atoms): 10 s on 4 vCPUs (Intel Xeon).", "r²SCAN single point, 4 runs (12 atoms): from 17 s (60 k-points) to 52 s (200 k-points) on 4 vCPUs (Intel Xeon), summing to 2.2 min.", "r²SCAN relaxation (12 atoms, 96 k-points, 7 steps): 9 s on 16 vCPUs (AMD EPYC).", "r²SCAN single point with band energies (12 atoms, 135 k-points, bands at 181 k-points): 34 s on 16 vCPUs (Intel Xeon).", "r²SCAN single point with band energies (12 atoms, 135 k-points, bands at 21 k-points): 28 s on 4 vCPUs (Intel Xeon).", "r²SCAN+SOC single point with band energies (12 atoms, 60 k-points, bands at 10 k-points): 8 s on 16 vCPUs (AMD EPYC).", "Together these used 25 vCPU-minutes."]}}